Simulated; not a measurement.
{"formula": "Mg3MnSe4", "space_group": "P-43m", "property": "magnetocrystalline anisotropy and orbital moments", "method": {"name": "r²SCAN with spin–orbit coupling, in the projected form, by second variation", "program": "dft", "known_error": "On insulators with first-row d³ or high-spin d⁵ ions in our tests, it missed the measured anisotropy by up to 0.35 meV per magnetic atom. On eight of those in the DFT code, second variation missed by up to 0.13 meV, which was half of that crystal's measured value, and gave the wrong sign for one with a tiny anisotropy. r²SCAN has no unique form for spins that can tilt. On 60 random magnets with small cells, in the DFT code but with older PAW data and coarser k-meshes, the spin–orbit part in its multicollinear form, which we trust less, differed from the projected form's by a median of 21%, and had the other sign for 6. In the projected form, second variation came within 10% of self-consistent runs for 56 of the 58 of those that had both."}, "notes": ["The anisotropy is for 0 K, and includes the dipolar energy. We haven't tested the orbital moments against measurements.", "The remaining notes are on the crystal's structure and ground state.", "Without a U, the gap in r²SCAN+rVV10 of a compound with moments on an open d shell can be several times too narrow.", "r²SCAN+rVV10 can choose the wrong magnetic order, or give one to a crystal that really has none."], "structure": {"cell": {"a": 5.908}, "sites": [["Mg", "3c", 0, 0.5, 0.5], ["Mn", "1a", 0, 0, 0], ["Se", "4e", 0.2482, 0.2482, 0.2482]], "relaxed_in": "r²SCAN+rVV10", "starting_structure": "a calculated one, made by putting other elements into a structure from the Materials Project or the Crystallography Open Database and relaxing it with the learned potential PET-OMat"}, "values": {"anisotropy_constant_MJ_per_m3": 0.02, "anisotropy_energy_meV_per_magnetic_atom": 0.026, "easy_axis": "a", "direction_is_clear_of_the_known_error": false, "orbital_moments_μB": {"spins along a": {"Mn": 0.011}, "spins along b": {"Mn": 0.011}}}, "ground_state": {"method": "r²SCAN+rVV10", "program": "dft", "energy_above_hull_meV_per_atom": 33, "magnetic_order": "antiferromagnetic"}, "notes_on_the_results": {"notes": ["In the calculated order, spins are opposed in 2/3 of the Mn–Mn pairs at 5.91 Å and in 2/3 at 8.36 Å. The real crystal's pattern can be another.", "Spin–orbit coupling is added to the collinear state by second variation. In r²SCAN the spin moments within atomic spheres are Mn ±4.32 μB. Without spin–orbit coupling, and on a rough k-mesh, the gap is about 2.8 eV.", "The easy axis comes out as a. Spins at right angles to it, along b, cost 0.0255 meV per magnetic atom more, so K = 0.0198 MJ/m³, to within about 0.0002 from the k-points and their smearing. K is less than semilocal functionals usually miss by in an insulator, so which direction is easier isn't settled. The order has less symmetry than the crystal, and this is for the domain whose spins are reversed by the shortest step along b and kept by that along a.", "In meV per magnetic atom, the energy along b less that along a is made of +0.0009 from spin–orbit coupling in second variation and +0.0246 from the dipolar fields between the atoms (without a sample's shape). Half the change in each element's spin–orbit energy is Mg +0.0000, Mn +0.0005, Se +0.0005. That splits what two elements cause together equally between them, and would add up to the first part if second order were exact.", "Orbital moments are means over a site's atoms, projected on orthogonalised (Löwdin) atomic orbitals, in second variation, and positive where parallel to the atom's spin.", "The dipolar part is summed over the spin density of the run without spin–orbit coupling. It leaves out each atom's field on itself, taking an atom to be all the points that lie nearest to it. With touching spheres as the atoms, it would be +0.0247 meV per magnetic atom, in place of +0.0246.", "In its projected form, r²SCAN sees the spin density only along the direction that is being tested, so a tilt of the spins away from that direction has no exchange field.", "The finest k-mesh has 288 points, with a smearing of 0.05 eV. The directions are compared by their free energies at that smearing. The PAW data and the cutoff, of 528 eV, are the defaults of the DFT code."]}, "run_times": {"this_property": ["r²SCAN single point (16 atoms, 36 k-points, spin-polarised): 11 s on 4 vCPUs (AMD EPYC).", "NumPy and SciPy, dipolar sum over the spin density: 6 s on 4 vCPUs (AMD EPYC).", "r²SCAN single point with force-theorem magnetic anisotropy, continued from the converged state (16 atoms, 36 k-points, 288-point k-mesh for the non-self-consistent bands, spin-polarised): 2.5 min on 4 vCPUs (AMD EPYC).", "Together these used 11 vCPU-minutes."]}}